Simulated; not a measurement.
{"formula": "C20H31N8O11V3Zn2", "space_group": "P1", "property": "Bader charges", "method": {"name": "r²SCAN+rVV10, with Bader's analysis of the density", "program": "our DFT code", "known_error": "In our tests on over 100 crystals, our DFT code's and VASP's mean charges of an element differed by 0.01 e in the median, and by about 0.3 e at most, in perchlorates, where our DFT code's match a calculation with all the electrons."}, "notes": ["Sites are numbered by element in the order of the structure's list, and are given only where an element's atoms differ by 0.05 e or more.", "A Bader charge is not an oxidation state: in a salt it's usually smaller, and in an alloy it also counts how the atoms share the space.", "Our own script averages the atoms' charges, and gives any maximum of the density on a bond between two like atoms of a non-metal or metalloid to those atoms.", "The remaining notes are on the crystal's structure and ground state.", "The gap in r²SCAN+rVV10 is typically 20 to 30% too narrow, by our tests."], "caution": "The crystal's structure or ground state is in some doubt; see the notes after the results.", "structure": {"cell": {"a": 8.271, "b": 9.644, "c": 9.69, "alpha": 67.17, "beta": 83.82, "gamma": 83.66}, "sites": [["Zn", "1a", 0.0072, 0.0034, -0.0042], ["Zn", "1a", 0.2169, 0.2084, 0.6722], ["V", "1a", 0.1379, 0.9358, 0.5697], ["V", "1a", 0.4255, 0.1043, 0.3488], ["V", "1a", 0.847, 0.1006, 0.3066], ["C", "1a", 0.0145, 0.4091, 0.4161], ["C", "1a", 0.0389, 0.5091, 0.5777], ["C", "1a", 0.1986, 0.6959, 0.0519], ["C", "1a", 0.2305, 0.8005, 0.2083], ["C", "1a", 0.2863, 0.5927, 0.1642], ["C", "1a", 0.3928, 0.5967, 0.3985], ["C", "1a", 0.455, 0.3088, 0.8088], ["C", "1a", 0.5444, 0.9228, 0.9279], ["C", "1a", 0.5514, 0.6402, 0.8043], ["C", "1a", 0.5871, 0.2397, 0.6374], ["C", "1a", 0.5693, 0.636, 0.3711], ["C", "1a", 0.5773, 0.8078, 0.7316], ["C", "1a", 0.6507, 0.9695, 0.9965], ["C", "1a", 0.6824, 0.373, 0.9178], ["C", "1a", 0.6656, 0.5755, 0.261], ["C", "1a", 0.6996, 0.2797, 0.7058], ["C", "1a", 0.7081, 0.5409, 0.8509], ["C", "1a", 0.7952, 0.8794, 0.8455], ["C", "1a", 0.8428, 0.6124, 0.2327], ["C", "1a", 0.9482, 0.6116, 0.4681], ["O", "1a", 0.0874, 0.1892, 0.8651], ["O", "1a", 0.1372, 0.3624, 0.0274], ["O", "1a", 0.0935, 0.7636, 0.6612], ["O", "1a", 0.1748, 0.0057, 0.6972], ["O", "1a", 0.3159, 0.9366, 0.4468], ["O", "1a", 0.3532, 0.2261, 0.4239], ["O", "1a", 0.3887, 0.1729, 0.1709], ["O", "1a", 0.641, 0.0595, 0.3718], ["O", "1a", 0.8574, 0.2817, 0.2157], ["O", "1a", 0.9173, 0.0127, 0.1919], ["O", "1a", 0.9699, 0.0422, 0.4632], ["N", "1a", 0.0801, 0.3838, 0.5432], ["N", "1a", 0.164, 0.8251, 0.0814], ["N", "1a", 0.3053, 0.6612, 0.2617], ["N", "1a", 0.4342, 0.2584, 0.7029], ["N", "1a", 0.6136, 0.3229, 0.8139], ["N", "1a", 0.638, 0.8665, 0.8327], ["N", "1a", 0.8073, 0.9423, 0.9435], ["N", "1a", 0.9329, 0.5459, 0.3674], ["H", "1a", 0.0229, 0.3334, 0.3576], ["H", "1a", 0.0354, 0.3426, 0.0907], ["H", "1a", 0.0788, 0.5188, 0.6755], ["H", "1a", 0.1066, 0.2533, 0.918], ["H", "1a", 0.1581, 0.6854, 0.9544], ["H", "1a", 0.2207, 0.2938, 0.0907], ["H", "1a", 0.2263, 0.8787, 0.2639], ["H", "1a", 0.3316, 0.4773, 0.1868], ["H", "1a", 0.3272, 0.6389, 0.4799], ["H", "1a", 0.3601, 0.3335, 0.8831], ["H", "1a", 0.3858, 0.4749, 0.4402], ["H", "1a", 0.4131, 0.928, 0.9345], ["H", "1a", 0.4622, 0.6196, 0.9008], ["H", "1a", 0.463, 0.8731, 0.6941], ["H", "1a", 0.4953, 0.6124, 0.7218], ["H", "1a", 0.5746, 0.7586, 0.3317], ["H", "1a", 0.6045, 0.1982, 0.5481], ["H", "1a", 0.599, 0.3442, 0.0185], ["H", "1a", 0.612, 0.6255, 0.1522], ["H", "1a", 0.625, 1.0224, 0.077], ["H", "1a", 0.6227, 0.5863, 0.4801], ["H", "1a", 0.6595, 0.4532, 0.3001], ["H", "1a", 0.6647, 0.8318, 0.6339], ["H", "1a", 0.7623, 0.5655, 0.9363], ["H", "1a", 0.7981, 0.3069, 0.9482], ["H", "1a", 0.7979, 0.5648, 0.7547], ["H", "1a", 0.8308, 0.2771, 0.6922], ["H", "1a", 0.8516, 0.7339, 0.1917], ["H", "1a", 0.8951, 0.8407, 0.7847], ["H", "1a", 0.9054, 0.5712, 0.1497], ["H", "1a", 0.8978, 0.7247, 0.4499]], "relaxed_in": "r²SCAN+rVV10", "starting_structure": "a measured one from the Crystallography Open Database"}, "values": {"mean_charges_e": {"Zn": 1.33, "V": 2.25, "C": 0.44, "O": -1.07, "N": -1.34, "H": 0.14}, "charges_of_unlike_sites_e": {"C1": 1.08, "C2": 0.44, "C3": 0.42, "C4": 1.06, "C5": 0.36, "C6": 0.34, "C7": 1.07, "C8": 0.36, "C9": 0.02, "C10": 0.42, "C11": 0.02, "C12": 0.35, "C13": 0.43, "C14": 0.34, "C15": 0.02, "C16": 0.36, "C17": 0.02, "C18": 1.06, "C19": 0.35, "C20": 0.36, "O1": -1.29, "O2": -1.25, "O3": -0.89, "O4": -1.06, "O5": -1.11, "O6": -0.96, "O7": -0.97, "O8": -1.13, "O9": -0.94, "O10": -1.04, "O11": -1.13, "H1": 0.17, "H2": 0.61, "H3": 0.13, "H4": 0.61, "H5": 0.13, "H6": 0.62, "H7": 0.17, "H8": 0.14, "H9": 0.07, "H10": 0.16, "H11": 0.08, "H12": 0.14, "H13": 0.02, "H14": 0.07, "H15": 0.02, "H16": 0.01, "H17": 0.12, "H18": 0.07, "H19": 0.01, "H20": 0.12, "H21": 0.01, "H22": 0.04, "H23": 0.06, "H24": 0.02, "H25": 0.07, "H26": 0.02, "H27": 0.14, "H28": 0.06, "H29": 0.17, "H30": 0.06, "H31": 0.11}, "mean_basin_volumes_Å3": {"Zn": 10.9, "V": 7.8, "C": 9.0, "O": 18.5, "N": 11.7, "H": 5.8}}, "ground_state": {"method": "r²SCAN+rVV10", "program": "our DFT code", "energy_above_hull_meV_per_atom": 135, "magnetic_order": "none"}, "notes_on_the_results": {"notes": ["The remaining notes are on the crystal's structure and ground state.", "Its volume ends 6% smaller than in the measured structure from which it began."]}, "run_times": {"this_property": ["Our DFT code, r²SCAN+rVV10 single point with Bader charges (75 atoms, 64 k-points): 98 s on 16 vCPUs (AMD EPYC)."]}}